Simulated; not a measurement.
{"formula": "Zr2PdAl3", "space_group": "R-3m", "property": "electric field gradients and quadrupole couplings", "method": {"name": "r²SCAN", "program": "our DFT code", "known_error": "In our tests on 74 crystals, none a known magnet or with a U, 83 quadrupole couplings lay typically 10% from the measured ones, but small ones can be far off, and in four salts with nearly degenerate d orbitals Fe's Mössbauer splittings were mostly 1.6 to 3 times too large."}, "notes": ["The gradients are for atoms at rest. Vzz is the tensor's principal value of largest size. A coupling is the size of eQVzz/h, for the isotope's tabulated quadrupole moment Q (Stone, IAEA, INDC(NDS)-0833, 2021).", "The gradient at Pd is what is left of large parts that cancel. In our repeats of gradients over 0.3 × 10²¹ V/m² that passed our other checks, our DFT code's and VASP's sizes differed by over a quarter at 3 of 36 sites of Pd and 12 of 55 of Pt.", "The gradients are those of the magnetic state, whose order, uneven filling of the orbitals or slight distortion can give a site a gradient or an asymmetry that the structure's symmetry forbids. Where it makes a site's atoms differ, the largest is given. An NQR line leaves out the hyperfine field of that order, which would split it.", "The remaining notes are on the crystal's structure and ground state.", "r²SCAN can give a metal moments that are too large, or that the real one lacks, and can choose the wrong order."], "caution": "Some of these results are doubtful; see the notes after them.", "values": {"sites": {"Zr": {"Vzz_1e21_V_per_m2": 1.2, "asymmetry": 0.0, "isotope": "91Zr", "quadrupole_coupling_size_MHz": 5.1, "highest_NQR_line_MHz": 1.53}, "Pd": {"Vzz_1e21_V_per_m2": 3.65, "asymmetry": 0.0, "isotope": "105Pd", "quadrupole_coupling_size_MHz": 58.2, "highest_NQR_line_MHz": 17.5}, "Al": {"Vzz_1e21_V_per_m2": -1.09, "asymmetry": 0.89, "Vzz_axis": "along c", "isotope": "27Al", "quadrupole_coupling_size_MHz": 3.86, "highest_NQR_line_MHz": 1.04}}}, "structure": {"cell": {"a": 5.361, "c": 12.569}, "sites": [["Zr", "6c", 0, 0, 0.3775], ["Pd", "3a", 0, 0, 0], ["Al", "9d", 0.5, 0, 0.5]], "relaxed_in": "r²SCAN", "starting_structure": "a guess, made by putting other elements into another crystal's structure, and relaxing or resizing it with learned potentials"}, "ground_state": {"method": "r²SCAN", "program": "our DFT code", "energy_above_hull_meV_per_atom": 0, "magnetic_order": "ferromagnetic"}, "notes_on_the_results": {"notes": ["By Löwdin's projections, Al's p orbital along the axis of Vzz holds 0.93 electrons, and the two across it 0.77 each on average. These counts move charge from anions to cations, so they compare only between sites with like neighbours, and to about 0.03 electron. In our tests an imbalance of under 0.2 electron followed the gradient poorly.", "At Zr and Pd, a coarser mesh of k-points may change the gradient by up to a quarter, or by 0.04 × 10²¹ V/m² where it is small.", "Where the asymmetry is near 1, Vzz's sign and axis say little."]}, "run_times": {"this_property": ["Our DFT code, r²SCAN single point with electric field gradients, 2 runs (6 atoms, spin-polarised): 17 s (12×12×12 k-mesh) and 30 s (16×16×16 k-mesh) on 16 vCPUs (AMD EPYC).", "Our DFT code, r²SCAN single point (6 atoms, 1,024 k-points, spin-polarised): 39 s on 4 vCPUs (AMD EPYC).", "Together these used 15 vCPU-minutes."]}}